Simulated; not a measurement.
{"formula": "LaPt4Sn2", "space_group": "I4/mcm", "property": "electric field gradients and quadrupole couplings", "method": {"name": "r²SCAN", "program": "dft", "known_error": "These runs use's own PAW data, which differ from the ground state's."}, "notes": ["The gradients are for atoms at rest. Vzz is the tensor's principal value of largest size. A coupling is the size of eQVzz/h, for the isotope's tabulated quadrupole moment Q (Stone, IAEA, INDC(NDS)-0833, 2021).", "Spin–orbit coupling is left out, which can move the gradients at and beside Pt and Sn. In our tests it moved some heavy elements' by next to nothing, and Bi's in Bi₂Se₃ by over half.", "We haven't compared a gradient at Pt with measurement, so the known error doesn't cover it."], "caution": "Some of these results are doubtful; see the notes after them.", "values": {"sites": {"La": {"Vzz_1e21_V_per_m2": 22.3, "asymmetry": 0.0, "isotope": "139La", "quadrupole_coupling_size_MHz": 111, "highest_NQR_line_MHz": 23.8}, "Pt": {"Vzz_1e21_V_per_m2": -11.4, "asymmetry": 0.99}, "Sn": {"Vzz_1e21_V_per_m2": -9.42, "asymmetry": 0.89}}}, "structure": {"cell": {"a": 7.921, "c": 9.059}, "sites": [["La", "4a", 0, 0, 0.25], ["Pt", "16l", 0.1424, 0.6424, 0.158], ["Sn", "8h", 0.3433, 0.8433, 0]], "relaxed_in": "r²SCAN", "starting_structure": "a guess, made by putting other elements into another crystal's structure, and relaxing or resizing it with learned potentials"}, "ground_state": {"method": "r²SCAN", "program": "dft", "energy_above_hull_meV_per_atom": 97, "magnetic_order": "none"}, "notes_on_the_results": {"notes": ["By Löwdin's projections in the DFT code, Pt's d orbitals hold 9.08 electrons, and dxy + dx²−y² − (dxz + dyz)/2 − dz² is +0.03, with z along the axis of Vzz. These counts move charge from anions to cations, so they compare only between sites with like neighbours, and to about 0.03 electron. A positive imbalance makes Vzz more positive, but uneven p orbitals, which aren't counted, often outweigh it.", "The gradient at Pt is what is left of large parts that cancel.", "At La and Sn, a coarser mesh of k-points may change the gradient by up to a quarter, or by 0.04 × 10²¹ V/m² where it is small.", "Where the asymmetry is near 1, Vzz's sign and axis say little."]}, "run_times": {"this_property": ["r²SCAN single point with electric field gradients (14 atoms, 9×9×9 k-mesh): 68 s on 4 vCPUs (Intel Xeon).", "r²SCAN single point with electric field gradients on a coarser k-mesh as a check (14 atoms, 7×7×7 k-mesh): 72 s on 4 vCPUs (Intel Xeon).", "r²SCAN single point (14 atoms, 7×7×7 k-mesh): 47 s on 4 vCPUs (Intel Xeon).", "Together these used 12 vCPU-minutes."]}}